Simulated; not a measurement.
{"formula": "CaInUCl6", "space_group": "P-31c", "property": "Bader charges", "method": {"name": "r²SCAN+U (U = 1 eV on uranium), with Bader's analysis of the density", "program": "our DFT code", "known_error": "In our tests on over 100 crystals, our DFT code's and VASP's mean charges of an element differed by 0.01 e in the median, and by about 0.3 e at most, in perchlorates, where our DFT code's match a calculation with all the electrons."}, "notes": ["A Bader charge is not an oxidation state: in a salt it's usually smaller, and in an alloy it also counts how the atoms share the space.", "Our own script averages the atoms' charges, and gives any maximum of the density on a bond between two like atoms of a non-metal or metalloid to those atoms.", "The values leave out spin–orbit coupling.", "The remaining notes are on the crystal's structure and ground state.", "The ground state's moments on uranium are the spins alone, without the orbital moments that spin–orbit coupling brings. The real moments on uranium, and their order, may be quite different, or they may vanish.", "In our tests on UO₂, CeO₂ and CeF₃, the gap in r²SCAN+U was about 1 to 3 eV too narrow (against the measured gaps in Chen and Kaltsoyannis, J. Phys. Chem. C 126, 11426, 2022; Lukens et al., Chemical Science, 2023; and Itoh et al., Journal of Luminescence, 2009).", "With spin–orbit coupling a gap in r²SCAN+U is usually too narrow, so it needn't be nearer the real one than the gap without.", "r²SCAN+U can choose the wrong magnetic order, or give one to a crystal that really has none."], "caution": "The crystal's structure or ground state is in some doubt; see the notes after the results.", "values": {"mean_charges_e": {"Ca": 1.6, "In": 0.85, "U": 2.14, "Cl": -0.76}, "mean_basin_volumes_Å3": {"Ca": 13.3, "In": 33.5, "U": 22.0, "Cl": 36.8}}, "structure": {"cell": {"a": 7.248, "c": 13.23}, "sites": [["Ca", "2c", "1/3", "2/3", 0.25], ["In", "2b", 0, 0, 0], ["U", "2d", "2/3", "1/3", 0.25], ["Cl", "12i", 0.0037, 0.3706, 0.1344]], "relaxed_in": "r²SCAN+U (U = 1 eV on uranium)", "starting_structure": "a calculated one from the Alexandria database"}, "ground_state": {"method": "r²SCAN+U", "program": "our DFT code", "energy_above_hull_meV_per_atom": 45, "magnetic_order": "ferromagnetic", "kind_of_order_is_decided_in_this_method": false}, "notes_on_the_results": {"notes": ["The basins leave out 4% of the cell, where the density is under 0.001 electrons per bohr³.", "The remaining notes are on the crystal's structure and ground state.", "The magnetic order is undecided, since the lowest states are too close to rank with confidence. The spins lie 7.2 Å or more apart and hardly couple, so they would be paramagnetic at all but the lowest temperatures.", "The gap depends on the order: in r²SCAN+U and on the same k-points, another state, with opposed spins and no net moment, has a gap that is 0.07 eV wider."]}, "run_times": {"this_property": ["Our DFT code, r²SCAN+U single point with Bader charges (18 atoms, 75 k-points, spin-polarised): 28 s on 16 vCPUs (Intel Xeon)."]}}